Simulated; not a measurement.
{"formula": "NaAc2MnO6", "space_group": "P2_1/c", "property": "electric field gradients and quadrupole couplings", "method": {"name": "r²SCAN+U (U = 1.7 eV on Mn)", "program": "dft", "known_error": "In our tests on 74 crystals, none a known magnet or with a U, 83 quadrupole couplings lay typically 10% from the measured ones, but small ones can be far off, and in four salts with nearly degenerate d orbitals Fe's Mössbauer splittings were mostly 1.6 to 3 times too large."}, "notes": ["The gradients are for atoms at rest. Vzz is the tensor's principal value of largest size. A coupling is the size of eQVzz/h, for the isotope's tabulated quadrupole moment Q (Stone, IAEA, INDC(NDS)-0833, 2021). A site's number counts its element's sites in the structure's order.", "We haven't compared a gradient at Ac with measurement, so the known error doesn't cover it.", "The gradients are those of the magnetic state, whose order, uneven filling of the orbitals or slight distortion can give a site a gradient or an asymmetry that the structure's symmetry forbids. Where it makes a site's atoms differ, the largest is given. An NQR line leaves out the hyperfine field of that order, which would split it.", "The values leave out spin–orbit coupling.", "The remaining notes are on the crystal's structure and ground state.", "r²SCAN+U can choose the wrong magnetic order, or give one to a crystal that really has none."], "caution": "Some of these results are doubtful; see the notes after them.", "structure": {"cell": {"a": 5.702, "b": 5.757, "c": 9.87, "beta": 125.26}, "sites": [["Na", "2a", 0, 0, 0], ["Mn", "2d", 0.5, 0, 0.5], ["Ac", "4e", 0.2424, 0.0423, 0.7493], ["O", "4e", 0.1967, 0.188, 0.4644], ["O", "4e", 0.2764, 0.7312, 0.4619], ["O", "4e", 0.3409, 0.0183, 0.271]], "relaxed_in": "r²SCAN+U (U = 1.7 eV on Mn)", "starting_structure": "a calculated one from the Alexandria database"}, "values": {"sites": {"Na": {"Vzz_1e21_V_per_m2": -0.34, "asymmetry": 0.64, "Vzz_axis": "at 21° to its shortest bond (to O)", "isotope": "23Na", "quadrupole_coupling_size_MHz": 0.856, "highest_NQR_line_MHz": 0.456}, "Mn": {"Vzz_1e21_V_per_m2": 1.22, "asymmetry": 0.8, "isotope": "55Mn", "quadrupole_coupling_size_MHz": 9.73, "highest_NQR_line_MHz": 2.66}, "Ac": {"Vzz_1e21_V_per_m2": 12.5, "asymmetry": 0.62}, "O1": {"Vzz_1e21_V_per_m2": 4.0, "asymmetry": 0.34, "isotope": "17O", "quadrupole_coupling_size_MHz": 2.48, "highest_NQR_line_MHz": 0.727}, "O2": {"Vzz_1e21_V_per_m2": 4.44, "asymmetry": 0.47, "isotope": "17O", "quadrupole_coupling_size_MHz": 2.75, "highest_NQR_line_MHz": 0.792}, "O3": {"Vzz_1e21_V_per_m2": -4.27, "asymmetry": 0.91, "isotope": "17O", "quadrupole_coupling_size_MHz": 2.64, "highest_NQR_line_MHz": 0.709}}}, "ground_state": {"method": "r²SCAN+U", "program": "dft", "energy_above_hull_meV_per_atom": 62, "magnetic_order": "ferromagnetic"}, "notes_on_the_results": {"notes": ["At Mn, Ac, O1, O2 and O3, a coarser mesh of k-points may change the gradient by up to a quarter, or by 0.04 × 10²¹ V/m² where it is small.", "Where the asymmetry is near 1, Vzz's sign and axis say little.", "The remaining notes are on the crystal's structure and ground state.", "The electrons with a U may settle in several states, and this is the lowest that a search found in this cell.", "The crystal comes out as a metal with its U, which suits insulators: a U favours moments, and an order of charges or orbitals that would open a gap can be missed."]}, "run_times": {"this_property": ["r²SCAN+U single point with electric field gradients, 2 runs (20 atoms, spin-polarised): 2.5 min (350 k-points) and 3.3 min (756 k-points) on 16 vCPUs (Intel Xeon)."]}}